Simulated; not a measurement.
{"title": "Be dissolved in Mo₂C", "series": ["Be in conducting carbides, between the sites", "Be in conducting carbides, on a metal's site", "Be in conducting carbides, on a non-metal's site", "Guests in Mo₂C, between the sites", "Guests in Mo₂C, on the C site", "Guests in Mo₂C, on the Mo site"], "method": "Plane-wave PAW DFT in our DFT code, in a neutral periodic cell of the ideal crystal, of fixed size, at 0 K, with no zero-point energy or spin–orbit coupling. The learned potential PET-OMat-S 1.0 proposed starting structures, and gives none of the values. r²SCAN relaxed them with quicker settings: a 2×2×2 k-mesh, a smearing of 0.2 eV, coarser grids, larger cores for a host's late metals, and plane waves that fade out around 390 eV. r²SCAN's energies are single points at those structures, on a 6×6×5 mesh (interpolated from a coarser one) with that cutoff at 450 eV and a search for lower electronic and magnetic states, and are extrapolated from a smearing of 0.1 eV to none. PBEsol, RPBE and optB86b-vdW gave single points on the coarse mesh, with spin only where r²SCAN has moments and with those structures stretched to each one's own lattice, and take r²SCAN's correction for the mesh.", "definitions": "A solution energy is that of putting one guest atom in the crystal, and is positive where that costs energy. The guest comes from hexagonal close-packed Be. A removed host atom goes to a reservoir at either of two limits. Each is where the host meets that pure element (body-centred cubic Mo; diamond) or, if that comes first, where the other element's vacancies cost nothing. Each method has its own limits, which are named as in r²SCAN. These are outer bounds, which ignore antisites, the host's other compounds and any that the guest would form. A relaxation volume is by how much the defect would swell the crystal at a fixed shape (which the bulk modulus also assumes), from the cell's pressure. The strain energy is roughly what that swelling would take off the solution energy, and hasn't been taken off. A route's highest saddle includes the making of any vacancy, and so is its activation energy in equilibrium, along its easiest direction. Routes and sites that aren't listed aren't compared, and may be lower.", "known_errors": "These solution energies haven't been checked against measurements. Interstitials' barriers in compounds haven't been checked against measurements. In compounds, activation energies were on average 51% off the measured ones, and 9 of 10 were too high. That misses our mark for the values. In tests, a final mesh 1.6 times as dense moved 9 solution energies by 0.03 eV on average (0.9% of their size, and 0.06 eV at most). Cells of twice the size moved 15 solution energies by 0.05 eV on average (1.4% of their size, and 0.19 eV at most). VASP in our DFT code's place moved 9 solution energies by 0.01 eV on average (0.3% of their size, and 0.03 eV at most).", "host": {"name": "Mo₂C", "structure": "anti-α-PbO₂ type", "space_group": "Pbcn (60)", "r²SCAN lattice constants, Å": [4.725, 6.052, 5.209], "r²SCAN bulk modulus, GPa": 308, "supercell": "144 sites, at least 12.05 Å from their images", "formation energy, eV per atom": {"r²SCAN": -0.17, "PBEsol": -0.2, "RPBE": -0.18, "optB86b-vdW": -0.19}, "r²SCAN mean Bader charges, e": {"Mo": 0.8, "C": -1.61}, "r²SCAN chemical potentials, in eV from the pure elements'": {"Mo-rich": {"Mo": 0.0, "C": -0.51}, "C-rich": {"Mo": -0.25, "C": 0.0}}}, "sites": {"on the Mo site": {"solution energy, eV": {"against pure Mo": {"r²SCAN": 1.26, "PBEsol": 1.37, "RPBE": 1.24, "optB86b-vdW": 1.29}, "Mo-rich": {"r²SCAN": 1.26, "PBEsol": 1.37, "RPBE": 1.24, "optB86b-vdW": 1.29}, "C-rich": {"r²SCAN": 1.0, "PBEsol": 1.07, "RPBE": 0.97, "optB86b-vdW": 1.01}}, "agreement": "r²SCAN, PBEsol, RPBE and optB86b-vdW put its value against pure Mo from 1.24 to 1.37 eV, a spread of 10% of r²SCAN's value.", "in r²SCAN": {"guest's nearest atoms' distances, Å": {"C": [1.93, 1.94, 2.16]}, "guest's Bader charge, e": 1.49, "guest's Bader volume, Å³": 3.1, "guest's moment, μB": 0.0, "relaxation volume, Å³": -4.5, "those distances in the perfect crystal, Å": {"C": [2.1, 2.1, 2.13]}, "guest's distance from the site, Å": 0.24, "largest move of a host atom, Å": 0.17, "strain energy of the fixed cell, eV": 0.01, "atoms around the guest (x y z from it, Å)": "C -1.17 1.20 -0.96; C -1.13 -0.27 1.56; C 1.02 -1.66 -0.92; Mo -0.01 1.21 2.49; Mo 2.34 1.28 0.77; Mo -0.06 2.78 -0.08; Mo -2.38 1.24 0.75; Mo 2.25 -0.21 -1.83; Mo -0.02 1.25 -2.68; Mo 2.31 -1.75 0.71; Mo -2.36 -1.76 0.76; Mo -2.45 -0.17 -1.87; Mo -0.08 -1.80 2.57; Mo -0.05 -1.79 -2.68; Mo -0.05 -3.24 -0.09; C 1.13 2.80 1.64"}}, "on the C site": {"solution energy, eV": {"against pure C": {"r²SCAN": 1.95, "PBEsol": 2.11, "RPBE": 1.92, "optB86b-vdW": 2.01}, "Mo-rich": {"r²SCAN": 1.45, "PBEsol": 1.5, "RPBE": 1.37, "optB86b-vdW": 1.45}, "C-rich": {"r²SCAN": 1.95, "PBEsol": 2.11, "RPBE": 1.92, "optB86b-vdW": 2.01}}, "agreement": "r²SCAN, PBEsol, RPBE and optB86b-vdW put its value against pure C from 1.92 to 2.11 eV, a spread of 10% of r²SCAN's value.", "in r²SCAN": {"guest's nearest atoms' distances, Å": {"Mo": [2.18, 2.18, 2.19, 2.19, 2.22, 2.22]}, "guest's Bader charge, e": 0.95, "guest's Bader volume, Å³": 3.4, "guest's moment, μB": 0.0, "relaxation volume, Å³": 3.7, "those distances in the perfect crystal, Å": {"Mo": [2.1, 2.1, 2.1, 2.1, 2.13, 2.13]}, "guest's distance from the site, Å": 0.02, "largest move of a host atom, Å": 0.12, "strain energy of the fixed cell, eV": 0.01, "atoms around the guest (x y z from it, Å)": "Mo 1.26 0.02 1.78; Mo -1.26 0.02 -1.78; Mo 1.27 1.49 -0.97; Mo -1.27 1.49 0.97; Mo 1.18 -1.63 -0.93; Mo -1.18 -1.63 0.93; C 0.00 1.47 -2.62; C 0.00 1.47 2.62"}}, "added, as an interstitial": {"solution energy, eV": {"r²SCAN": 1.7, "PBEsol": 1.72, "RPBE": 1.69, "optB86b-vdW": 1.65}, "agreement": "r²SCAN, PBEsol, RPBE and optB86b-vdW put it from 1.65 to 1.72 eV, a spread of 4% of r²SCAN's value.", "in r²SCAN": {"form": "The guest lies off the sites, 1.97 Å from the nearest.", "guest's nearest atoms' distances, Å": {"C": [1.98], "Mo": [2.19, 2.19, 2.21, 2.28, 2.3, 2.3]}, "guest's Bader charge, e": 1.09, "guest's Bader volume, Å³": 3.1, "guest's moment, μB": 0.0, "relaxation volume, Å³": 7.0, "atoms around the guest (x y z from it, Å)": "C -1.98 0.02 -0.01; Mo -1.03 -0.06 -1.93; Mo -1.03 1.71 0.90; Mo -1.05 -1.69 0.96; Mo 1.43 -0.03 1.77; Mo 1.43 1.56 -0.89; Mo 1.43 -1.55 -0.91; C 2.61 0.03 -0.01; C 0.21 -1.54 2.61; C 0.23 -3.03 -0.01; C 0.25 -1.55 -2.65; C 0.24 3.10 -0.02", "strain energy of the fixed cell, eV": 0.03}}}, "compared": {"Mo-rich": {"lowest of these sites": {"r²SCAN": "Mo site", "PBEsol": "Mo site", "RPBE": "Mo site", "optB86b-vdW": "Mo site"}, "each route's highest saddle over the guest on its lowest site, eV": {"as an interstitial": {"r²SCAN": 2.47, "PBEsol": 2.38, "RPBE": 2.41, "optB86b-vdW": 2.32}, "by Mo vacancies": {"r²SCAN": 4.65, "PBEsol": 5.11, "RPBE": 4.57, "optB86b-vdW": 4.83}}, "lowest of these routes": {"r²SCAN": "as an interstitial", "PBEsol": "as an interstitial", "RPBE": "as an interstitial", "optB86b-vdW": "as an interstitial"}}, "C-rich": {"lowest of these sites": {"r²SCAN": "Mo site", "PBEsol": "Mo site", "RPBE": "Mo site", "optB86b-vdW": "Mo site"}, "each route's highest saddle over the guest on its lowest site, eV": {"as an interstitial": {"r²SCAN": 2.73, "PBEsol": 2.68, "RPBE": 2.69, "optB86b-vdW": 2.6}, "by Mo vacancies": {"r²SCAN": 4.4, "PBEsol": 4.8, "RPBE": 4.29, "optB86b-vdW": 4.55}}, "lowest of these routes": {"r²SCAN": "as an interstitial", "PBEsol": "as an interstitial", "RPBE": "as an interstitial", "optB86b-vdW": "as an interstitial"}}}, "run_times": ["r²SCAN relaxation of the perfect supercell, in our DFT code (144 atoms): 133 s on 16 vCPUs (AMD EPYC).", "r²SCAN single points at the full cutoff, on the fine mesh with a search for lower electronic states, and on the coarse mesh, in our DFT code (144 atoms): 696 s on 32 vCPUs (AMD EPYC).", "single points in PBEsol, RPBE, optB86b-vdW, in our DFT code (144 atoms): 395 s on 8 vCPUs (AMD EPYC).", "relaxations of a reference crystal or molecule in each functional, in our DFT code, 8 runs (1 to 12 atoms): 5 to 66 s each on 8 vCPUs (AMD EPYC, Intel Xeon).", "a search for single sites' forms with the learned potential PET-OMat-S 1.0, which only proposes structures, 2 runs (144 atoms): 65 to 120 s each on 4 vCPUs (AMD EPYC).", "r²SCAN relaxations of one site, in our DFT code, 2 runs (144 atoms): 211 to 216 s each on 8 vCPUs (AMD EPYC 9755).", "r²SCAN single points at the full cutoff, on the fine mesh with a search for lower electronic states, and on the coarse mesh, in our DFT code, 5 runs (144 to 145 atoms): 41 to 52 s each on one H100.", "single points in PBEsol, RPBE, optB86b-vdW, in our DFT code, 3 runs (144 to 145 atoms): 11 to 30 s each on one H100.", "a search for forms and paths with the learned potential PET-OMat-S 1.0, which only proposes structures (145 atoms): 714 s on 8 vCPUs (Intel Xeon).", "a stretch of the search for the lowest path, which is many r²SCAN relaxations and elastic bands, in our DFT code (145 atoms): 199 s on one H100."]}